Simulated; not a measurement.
{"step": "PH3* → PH2* + H*", "face": "θ-CuAl₂(001)", "about": "Part of a network of reactions for the thermal atomic layer deposition of CuAl2 on itself. The slab was cut from the crystal at rev-vdW-DF2's lattice (a = 6.044, c = 4.870 Å), and is 7.1 Å thick, with its lowest 55% of atoms held and Al outermost. In rev-vdW-DF2 it had the lowest surface energy of 29 endings of 9 low-index faces that aren't polar, each in its smallest cell, at chemical potentials midway between those of the film's equilibria with its two neighbouring solids. In rev-vdW-DF2's tests of this slab with Cl, CO and an adatom, a finer k-mesh than the energies' moved an energy of adsorption by up to 0.07 eV (5.8%), a wider cell (where the site was the same) by 0.02 eV (1.8%), and more held layers by 0.10 eV (8.0%), where the percentages are of those energies' mean size. The film is taken to be this form of the crystal, though it may grow in another, or be amorphous.", "method": "Plane-wave PAW DFT in our DFT code. rev-vdW-DF2 made the structures and vibrations, from starts that learned potentials proposed, and r²SCAN+rVV10, optB88-vdW and RPBE are single points on those structures. optB88-vdW is close kin to rev-vdW-DF2, so their agreement shows little, and RPBE has no dispersion, so it binds large fragments too weakly. A star marks what is adsorbed. Each fragment is alone in its cell on a clean face, where a film that grows is crowded and rough. Energies are electronic, with no zero-point energy unless they say so. The slab is Al64Cu24, with its lowest 48 atoms held, in a cell of 1.46 nm² by 25 Å, with a dipole correction. Its k-mesh is 3×3 for structures and 3×3 for energies, which are extrapolated from a Gaussian smearing of 0.2 eV. Each energy had a search for lower electronic states. rev-vdW-DF2's also tested for a magnet, and the other methods have spin only where it found one. Wavenumbers are with the slab held still, so by the reduced mass the stretch of a bond to one of its atoms is too low, by up to about half where that atom is much the lighter. Reactants and products are each at their lowest found, and apart, from runs that aren't among those timed here. Free molecules and solids were relaxed in rev-vdW-DF2 too, in cells and meshes of their own, and each method has one cutoff for them and the slab. Atoms count as bonded within 1.22 times the sum of their covalent radii plus 0.1 Å, and hollows of different stacking aren't told apart.", "search": "The learned potential PET-MAD began 18 scans and 40 guesses with the bonds half made, and refined the lowest, which it also tried at 24 other places. Another learned potential climbed from 32 copies of the lowest tops. DFT tried 3 of the lowest paths, and a lower one may exist. Moves between sites and conformers are taken to be faster than the step. One calculator jumped between all these structures, which is the likely cause of any warning on its trajectory's energy.", "known_errors": ["Against 15 barriers of small molecules on Ru, Rh, Ir and NiAl, derived from measurements (three are those of functionals that match molecular beams, one of them RPBE), the mean absolute error was 0.41 eV (46% of the mean size) in rev-vdW-DF2, 0.50 (55%) in r²SCAN+rVV10, 0.35 (39%) in optB88-vdW and 0.16 (18%) in RPBE. On average rev-vdW-DF2 put the 7 from the gas 0.56 eV (77%) too low, the 5 splittings on the surface 0.29 eV (31%) too low and the 3 recombinations 0.28 eV (22%) too high. In rev-vdW-DF2, 29 differences between them of over 0.2 eV (0.87 on average) were 58% off, and 86% had the right sign. So rev-vdW-DF2 missed our pass mark (0.2 eV and 25%, with differences under 50% off and 85% right in sign). RPBE met it. Trends between faces are barely tested. No measured case had a halogen, a precursor or a large ligand, or was on Mo or a silicide.", "A random 162 steps were searched again on PET-MAD alone, about three times as hard and from another seed. In rev-vdW-DF2 its top was over 0.1 eV lower (about 14% of a typical barrier) in 24, and that much higher in 11. Only 10 of the lower ones were converged saddles that lead to the products, and those were at most 0.5 eV lower.", "As a test of the program alone, VASP made r²SCAN+rVV10 single points on the same structures for 1099 steps of smaller fragments without spin. Its barriers differed from our DFT code's by a mean 0.004 eV (0.6% of their mean size), and by at most 0.03."], "outcome": "The top is a saddle that was converged on DFT's forces, with a negative curvature along its mode. DFT relaxations from its two sides gave the structures before and after it. Those could stop at 0.05 eV/Å, so either may be a shelf and no true minimum.", "top_above_the_reactants_eV": {"rev-vdW-DF2": 0.58, "r²SCAN+rVV10": 0.68, "optB88-vdW": 0.58, "RPBE": 0.61, "range": "0.10 eV, 16% of their mean size (0.10 eV without RPBE)"}, "top_above_the_free_molecule_eV": {"rev-vdW-DF2": 0.06, "r²SCAN+rVV10": 0.1, "optB88-vdW": 0.05, "RPBE": 0.44, "range": "0.39 eV, 240% of their mean size (0.05 eV without RPBE)", "signs": "agree"}, "reaction_energy_eV": {"rev-vdW-DF2": -0.45, "r²SCAN+rVV10": -0.42, "optB88-vdW": -0.52, "RPBE": -0.42, "range": "0.10 eV, 22% of their mean size (0.10 eV without RPBE)", "signs": "agree"}, "rates": {"about": "By transition-state theory, at kT/h over the highest in free energy of the top and the two sides, with no tunnelling, diffusion or count of equivalent paths. Where two fragments meet, a constant is per site, and is to be multiplied by both coverages. The adsorbate's atoms vibrate harmonically on a rigid slab, with imaginary modes and those under 50 cm⁻¹ raised to that, which understates the entropy of what is loosely bound.", "°C": [200, 300, 400], "forward": {"rev-vdW-DF2_zero_point_change_to_the_top_eV": -0.13, "rev-vdW-DF2_prefactor_over_the_top_at_300_°C_per_s": "1.2e+12", "log10_rate_constant_per_s": {"rev-vdW-DF2": [7.3, 8.1, 8.8], "r²SCAN+rVV10": [6.2, 7.2, 8.0], "optB88-vdW": [7.2, 8.1, 8.7], "RPBE": [6.9, 7.9, 8.5], "range": [1.1, 0.9, 0.8], "range_without_RPBE": [1.1, 0.9, 0.8]}}, "backward": {"rev-vdW-DF2_zero_point_change_to_the_top_eV": -0.06, "rev-vdW-DF2_prefactor_over_the_top_at_300_°C_per_s": "1.3e+13", "log10_rate_constant_per_s": {"rev-vdW-DF2": [2.7, 4.6, 5.9], "r²SCAN+rVV10": [2.0, 3.9, 5.3], "optB88-vdW": [2.0, 4.0, 5.4], "RPBE": [2.7, 4.6, 5.9], "range": [0.7, 0.7, 0.6], "range_without_RPBE": [0.7, 0.7, 0.6]}}, "from_the_gas": {"about": "Of an ideal gas that is trapped at every collision, and then either leaves or takes this step, on 15 sites a nm².", "collisions_per_site_and_s_at_10_Pa": [14000.0, 13000.0, 12000.0], "log10_chance_per_collision": {"rev-vdW-DF2": [-3.0, -2.9, -2.8], "r²SCAN+rVV10": [-3.4, -3.2, -3.1], "optB88-vdW": [-3.0, -2.9, -2.7], "RPBE": [-7.0, -6.2, -5.6], "range": [4.0, 3.3, 2.9], "range_without_RPBE": [0.4, 0.3, 0.4]}}}, "in_rev-vdW-DF2": {"apart": {"PH3*": "P to 1 Al", "H*": "H to 1 Al", "PH2*": "P to 2 Al"}, "along_the_path": {"before": {"eV_against_the_top_on_the_structures_mesh": -0.59, "parting_P1–H4_Å": 1.42, "bonded": "P to 1 Al"}, "top": {"eV_against_the_top_on_the_structures_mesh": 0.0, "parting_P1–H4_Å": 1.7, "bonded": "P to 1 Al; H to 1 Al"}, "after": {"eV_against_the_top_on_the_structures_mesh": -0.73, "parting_P1–H4_Å": 3.24, "bonded": "P to 1 Al; H to 1 Al"}}, "at_the_top": {"bonds_to_the_slab_Å": {"P1–Al(s)": [2.42], "H4–Al(s)": [1.91]}, "own_bonds_Å": {"P1–H2": 1.42, "P1–H3": 1.45, "P1–H4": 1.7}, "bader_charge_e": -0.71, "bader_charges_e": {"P1": 0.52, "H2": -0.46, "H3": -0.42, "H4": -0.36}, "work_function_eV": {"clean": 4.06, "with_it": 4.01}, "largest_move_of_a_slab_atom_Å": 0.4, "wavenumbers_cm-1": "837i 62 136 229 305 427 544 803 939 1053 2154 2341", "structure_Å": "P1 0.00 0.00 2.46; H2 -1.27 0.06 3.10; H3 0.75 0.73 3.45; H4 -0.22 -1.61 1.99; Al(s) 0.13 0.96 0.24; Al(s) -0.75 -2.22 0.26"}}, "notes": ["No barrier was sought between the gas and its adsorbed state."], "run_times": ["a search for a fragment's poses with the learned potential PET-MAD (92 atoms): 137 s on 16 vCPUs (AMD EPYC).", "a search for a step's saddles with the learned potential PET-MAD (92 atoms): 891 s on 16 vCPUs (AMD EPYC).", "rev-vdW-DF2 search for a saddle and its ends in our DFT code, with the learned potential PET-MAD choosing the steps, 2 runs (92 atoms): 1,010 to 1,449 s each on 16 vCPUs (AMD EPYC).", "rev-vdW-DF2 relaxation of a slab in our DFT code (88 atoms): 45 s on 16 vCPUs (AMD EPYC).", "rev-vdW-DF2 single point on a slab in our DFT code, with a search for lower electronic states, 3 runs (88 to 92 atoms): 29 to 409 s each on 16 vCPUs (AMD EPYC).", "r²SCAN+rVV10 single point on a slab in our DFT code, with a search for lower electronic states, 2 runs (88 to 92 atoms): 112 to 215 s each on 16 vCPUs (AMD EPYC).", "optB88-vdW single point on a slab in our DFT code, with a search for lower electronic states, 2 runs (88 to 92 atoms): 32 to 58 s each on 16 vCPUs (AMD EPYC).", "RPBE single point on a slab in our DFT code, with a search for lower electronic states, 2 runs (88 to 92 atoms): 34 to 42 s each on 16 vCPUs (AMD EPYC).", "searches for saddles and their ends with a learned potential, and not DFT (92 atoms): 14 s on one shared H100.", "rev-vdW-DF2 force constants of an adsorbate by finite differences in our DFT code (92 atoms): 609 s on 16 vCPUs (AMD EPYC)."]}